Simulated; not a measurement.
{"molecule": "InMe2(NMe2)", "what": "The cross section and rate for the ionisation of (dimethylamido)dimethylindium by electrons, with its polarisability, in the gas", "formula": "C4H12InN", "ligands": {"Me": "methyl", "NMe2": "dimethylamido"}, "about": "Each species is calculated as one molecule in vacuum, in its lowest form found. Molecules are chosen to fill series, and some have never been made.", "series": ["The ions of MMe2(NMe2), in the gas", "The ions of In(NMe2)X2, in the gas", "The ions of InMe2X, in the gas", "The ions of InMeₙ(NMe2), in the gas", "The ions of InMe₃₋ₙ(NMe2)ₙ, in the gas"], "method": {"structure": "The lowest form found of the neutral, a singlet, from starts that the learned potential OrbMol-v2 proposed. It was relaxed in ωB97X-D3(BJ), in PySCF.", "cross_section": "The binary-encounter-Bethe (BEB) model of Kim and Rudd (Phys. Rev. A 50, 3954), a formula with no fitted constant, on the binding and kinetic energies of Hartree–Fock orbitals from PySCF 2.15.1. Those are in def2-TZVP. The level with the largest share (100%) of the orbital that ωB97X-D3(BJ)'s ion lacks is moved to ωB97M-V's vertical ionisation energy, as is any that lies above that, and the others keep Hartree–Fock's energies, which are often too deep. The rates depend strongly on those levels, so they're rougher than the peak. It's the total over all the ions that a collision gives, but leaves out excitation followed by autoionisation. Orbitals of like energies are listed together. Atoms beyond Ne have that basis uncontracted, and SBKJC core potentials, after Huo and Kim (Chem. Phys. Lett. 319, 576). Ionisation from those cores is left out.", "on_G₀W₀'s_levels": "The same sum, on ωB97X-D3(BJ)'s orbitals in that basis, with their binding energies from PySCF's G₀W₀ (density-fitted, by analytic continuation), and with no level moved. Each estimates a band of the photoelectron spectrum, without spin–orbit coupling, though beyond about 20 eV a real band often breaks up into satellites. Levels that DFT puts deeper than 40 eV only keep DFT's energies, and are marked so. A level's make-up is Löwdin's, in the free atoms' orbitals.", "dipole_and_polarisability": "ωB97M-V without its VV10 term, in PySCF, with all electrons in x2c-TZVPPall and diffuse functions. The polarisability is the electronic part alone, from the dipole in small static fields."}, "checks_against_measurements": ["On 13 measured peak cross sections of main-group molecules (etchants, CO2 and halides of Si, Ga, Ge and Sn), BEB on Hartree–Fock's levels is off by a mean of 1.54 Å² (20.6%), and it misses the limits that were set beforehand (20% in values, 50% in their differences, and 85% of those with the right sign). Its mean signed error is -9.8%, and its largest is 3.71 Å². Its differences between related molecules are 38% off, and 10 of the 11 that are clearly not zero have the right sign. On those 13, BEB on G₀W₀'s levels is off by 22.7%, and misses the limits too. On 7 more (alcohols, oxides of nitrogen and C2H2), which are too few to judge, the two are off by 12.5% and 20.6%, or 16.1% and 19.5% with a rough value for SiMe4.", "The rates, and the cross sections away from the peak, aren't checked.", "On 240 measured photoelectron bands up to 20 eV, of 50 small closed-shell molecules with no metal (matched in order), G₀W₀ is off by a mean of 0.24 eV (1.6%) and at most 1.0 eV, which passes the limit of 3% that was set beforehand. On 58 measured first bands of closed shells, many with heavy atoms, G₀W₀ is off by a mean of 0.15 eV (1.3%) and at most 0.5 eV, which passes the limit of 3% that was set beforehand. Radicals' aren't checked.", "On 16 measured polarisabilities (of hydrides, halides, three metallocenes and OsO4), ωB97M-V is off by a mean of 0.31 Å³ (3.6%), which passes the limit of 6% that was set beforehand, as do its trends. It had no case like this one, so this counts as unchecked."], "vertical_ionisation_energy_eV": {"ωB97M-V": 7.46, "PBE0-D3(BJ)": 7.32, "r²SCAN-D4": 7.27, "B2GP-PLYP-D3(BJ)": 7.47, "CCSD(T)": 7.57}, "Hartree–Fock_orbitals_[binding_eV,kinetic_eV,electrons]": [[8.6, 40.2, 2, "moved to the ionisation energy"], [10.1, 31.4, 2], [10.8, 40.4, 2], [13.4, 28.0, 2], [13.4, 33.7, 2], [14.1, 27.2, 2], [14.6, 25.8, 8], [15.7, 34.0, 2], [16.2, 26.1, 2], [16.8, 27.9, 2], [21.7, 42.1, 2], [24.5, 42.9, 4], [25.3, 36.5, 2], [27.3, 117.5, 8], [27.6, 109.5, 2], [31.6, 48.6, 2], [96.6, 89.6, 6], [143.9, 59.7, 2], [305.3, 436.0, 8], [422.0, 601.9, 2]], "BEB_cross_section_Å²": {"8 eV": 0.121, "10 eV": 0.588, "12 eV": 1.38, "15 eV": 2.89, "20 eV": 6.85, "30 eV": 12.4, "50 eV": 17.2, "70 eV": 18.3, "100 eV": 17.9, "200 eV": 14.3, "500 eV": 8.54, "1000 eV": 5.22}, "its_peak": {"eV": 74, "Å²": 18.3}, "BEB_rate_coefficient_for_Maxwellian_electrons_m³_per_s": {"kT = 2 eV": {"value": 8e-16, "with_the_methods'_highest_and_lowest_ionisation_energies": [7.6e-16, 8.8e-16]}, "kT = 3 eV": {"value": 4.8e-15, "with_the_methods'_highest_and_lowest_ionisation_energies": [4.7e-15, 5.1e-15]}, "kT = 5 eV": {"value": 2.7e-14, "with_the_methods'_highest_and_lowest_ionisation_energies": [2.6e-14, 2.7e-14]}, "kT = 10 eV": {"value": 1.3e-13, "with_the_methods'_highest_and_lowest_ionisation_energies": [1.3e-13, 1.3e-13]}}, "on_G₀W₀'s_levels": {"G₀W₀_levels_[binding_eV,kinetic_eV,electrons,make-up]": [[7.8, 40.9, 2, "70% N 2p"], [9.6, 32.7, 2, "78% C 2p"], [10.0, 43.1, 2, "36% N 2p, 34% C 2p"], [12.6, 34.1, 2, "53% C 2p, 34% H 1s"], [12.7, 27.9, 2, "50% C 2p, 24% In 5s"], [13.4, 27.9, 2, "59% C 2p, 39% H 1s"], [13.8, 26.4, 8, "58% C 2p, 37% H 1s"], [14.6, 35.4, 2, "49% C 2p, 27% N 2p"], [14.9, 26.3, 2, "53% C 2p, 26% H 1s"], [15.5, 28.5, 2, "45% C 2p, 23% N 2p"], [19.4, 43.9, 2, "31% H 1s, 23% C 2p"], [21.5, 48.8, 4, "42% C 2s, 34% H 1s"], [22.4, 37.9, 2, "48% C 2s, 32% H 1s"], [23.7, 120.6, 4, "99% In 4d"], [23.8, 106.4, 6, "85% In 4d"], [26.8, 48.9, 2, "43% N 2s, 25% C 2s"], [84.4, 89.8, 6, "100% In 4p", "DFT's"], [127.5, 60.5, 2, "99% In 4s", "DFT's"], [279.4, 435.6, 8, "99% C 1s", "DFT's"], [391.1, 601.4, 2, "100% N 1s", "DFT's"]], "BEB_cross_section_Å²": {"8 eV": 0.0469, "10 eV": 0.529, "12 eV": 1.43, "15 eV": 3.43, "20 eV": 7.89, "30 eV": 14.2, "50 eV": 19.2, "70 eV": 20.3, "100 eV": 19.7, "200 eV": 15.7, "500 eV": 9.31, "1000 eV": 5.68}, "its_peak": {"eV": 72, "Å²": 20.3}, "BEB_rate_coefficient_for_Maxwellian_electrons_m³_per_s": {"kT = 2 eV": 8.1e-16, "kT = 3 eV": 5.3e-15, "kT = 5 eV": 3e-14, "kT = 10 eV": 1.5e-13}, "agreement": "Its first level, at 7.76 eV, is 4% above ωB97M-V's vertical ionisation energy. Its peak is 11% above that on Hartree–Fock's levels, and its rate at kT = 3 eV is 9% above theirs."}, "in_ωB97M-V": {"dipole_moment_D": 0.85, "mean_polarisability_Å³": 15.0}, "atoms_in_ωB97X-D3(BJ)_Å": "In 0.000 0.000 0.000; C -0.801 -0.719 1.848; H -1.899 -0.766 1.834; H -0.491 -0.060 2.674; H -0.411 -1.727 2.061; C -0.900 0.659 -1.825; H -1.998 0.619 -1.784; H -0.596 1.695 -2.041; H -0.558 0.029 -2.661; C 2.852 -0.321 1.089; N 2.023 0.074 -0.026; C 2.792 0.528 -1.162; H 2.233 -0.661 1.935; H 3.487 0.513 1.455; H 3.539 -1.152 0.825; H 2.128 0.821 -1.991; H 3.423 1.408 -0.916; H 3.476 -0.258 -1.545", "run_times": ["ωB97X-D3(BJ) relaxations of a neutral species, with its vibrations, and its single points in four functionals and with spin–orbit coupling, and its ions at that structure, its Hartree–Fock orbitals and its dipole in small fields, in PySCF (18 atoms): 664 s on 8 vCPUs (AMD EPYC).", "ωB97X-D3(BJ) single points of a neutral and its cation, with the neutral's Hartree–Fock orbitals and G0W0 levels, in PySCF (18 atoms): 87 s on 8 vCPUs (AMD EPYC)."]}